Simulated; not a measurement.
{"formula": "Rb4CaCe3S8", "space_group": "R-3m", "property": "electric field gradients and quadrupole couplings", "method": {"name": "r²SCAN+rVV10", "program": "dft", "known_error": "These runs use the DFT code's usual PAW data, as the ground state did."}, "notes": ["The gradients are for atoms at rest. Vzz is the tensor's principal value of largest size. A coupling is the size of eQVzz/h, for the isotope's tabulated quadrupole moment Q (Stone, IAEA, INDC(NDS)-0833, 2021). A site's number counts its element's sites in the structure's order.", "Spin–orbit coupling is left out, which can move the gradients at and beside Ce. In our tests it moved some heavy elements' by next to nothing, and Bi's in Bi₂Se₃ by over half.", "The gradients are those of the magnetic state, whose order, uneven filling of the orbitals or slight distortion can give a site a gradient or an asymmetry that the structure's symmetry forbids. Where it makes a site's atoms differ, the largest is given. An NQR line leaves out the hyperfine field of that order, which would split it.", "The remaining notes are on the crystal's structure and ground state.", "r²SCAN leaves the 4f electron of trivalent Ce at the Fermi level, which can make an insulator a metal. A partly filled 4f shell has several states in r²SCAN, and a calculation can end in one that is up to 0.1 eV per atom above the lowest.", "r²SCAN+rVV10 can give a metal moments that are too large, or that the real one lacks, and can choose the wrong order."], "caution": "Some of these results are doubtful; see the notes after them.", "values": {"sites": {"Rb1": {"Vzz_1e21_V_per_m2": -6.21, "asymmetry": 0.0, "Vzz_axis": "along c", "isotope": "87Rb", "quadrupole_coupling_size_MHz": 20.0, "highest_NQR_line_MHz": 10.0}, "Rb2": {"Vzz_1e21_V_per_m2": -5.53, "asymmetry": 0.12, "Vzz_axis": "along c", "isotope": "87Rb", "quadrupole_coupling_size_MHz": 17.9, "highest_NQR_line_MHz": 8.95}, "Ca": {"Vzz_1e21_V_per_m2": 1.07, "asymmetry": 0.0, "isotope": "43Ca", "quadrupole_coupling_size_MHz": 1.05, "highest_NQR_line_MHz": 0.225}, "Ce": {"Vzz_1e21_V_per_m2": null}, "S1": {"Vzz_1e21_V_per_m2": 0.1, "asymmetry": 0.0, "isotope": "33S", "quadrupole_coupling_size_MHz": 0.175, "highest_NQR_line_MHz": 0.088}, "S2": {"Vzz_1e21_V_per_m2": 0.37, "asymmetry": 0.8, "isotope": "33S", "quadrupole_coupling_size_MHz": 0.613, "highest_NQR_line_MHz": 0.337}}}, "structure": {"cell": {"a": 8.363, "c": 22.752}, "sites": [["Rb", "3a", 0, 0, 0], ["Rb", "9e", 0.5, 0, 0], ["Ca", "3b", 0, 0, 0.5], ["Ce", "9d", 0.5, 0, 0.5], ["S", "6c", 0, 0, 0.2328], ["S", "18h", 0.1635, 0.8365, 0.1014]], "relaxed_in": "r²SCAN+rVV10", "starting_structure": "a calculated one from the Alexandria database"}, "ground_state": {"method": "r²SCAN+rVV10", "program": "dft", "energy_above_hull_meV_per_atom": 0, "magnetic_order": "ferromagnetic", "kind_of_order_is_decided_in_this_method": false}, "notes_on_the_results": {"notes": ["In 10²¹ V/m², Vzz comes out as +6.56 (asymmetry 0.13) at Ce. That isn't given as a value, since the f shell may be partly filled, and this calculation can't be relied on for which of its orbitals are filled.", "At Ca, S1 and S2, a coarser mesh of k-points may change the gradient by up to a quarter, or by 0.04 × 10²¹ V/m² where it is small.", "The remaining notes are on the crystal's structure and ground state.", "The magnetic order is undecided, since the lowest states are too close to rank with confidence.", "The ground state's Fermi level lies less than 0.1 eV above a gap of about 1.3 eV, with 2 electrons between them for every 16 atoms, and less than 0.1 eV below a gap of about 0.8 eV, with 1 hole between them for every 16 atoms."]}, "run_times": {"this_property": ["r²SCAN+rVV10 single point with electric field gradients (16 atoms, 432 k-points, spin-polarised): 71 s on 16 vCPUs (Intel Xeon).", "r²SCAN+rVV10 single point with electric field gradients on a coarser k-mesh as a check (16 atoms, 6×6×6 k-mesh, spin-polarised): 2.5 min on 4 vCPUs (Intel Xeon).", "Together these used 29 vCPU-minutes."]}}